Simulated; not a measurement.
{"formula": "Y3ScRh4", "space_group": "P4/mmm", "property": "orbital make-up of the electronic states", "method": {"name": "r²SCAN, with Löwdin's projections of the states", "program": "our DFT code", "known_error": "In our tests on 61 crystals, our DFT code and VASP agreed within 0.05 eV on a centre and 1 point on a share nine times in ten, but another choice of orbitals often changes a share by 10 to 60% of itself, and typically moves a centre by 0.1 eV, or by 0.3 for an early metal's d and 0.7 for a metal's p."}, "notes": ["Our DFT code projects the states on free atoms' orbitals, made orthogonal by Löwdin's method, and our own script averages over energy, so counts and shares are approximate.", "A shell's centre is the mean energy of the middle 80% of its filled states, over all its element's atoms, and its marks are the means around their 10% and 90% points. Its count includes its share of the bonds, so a formally empty shell has one too.", "Energies are from the Fermi level, and states are counted down to −12 eV, or −17 for Y 4d and Sc 3d. A shell may have gaps between its marks, so its centre is a mean and needn't be a level. Weight in a distant band can pull a mark far out, and the centre too.", "Densities of states are of both spins, and are converged to about 5%, except beside narrow peaks and in dips. Those at the Fermi level are averaged over about 0.1 eV, so beside a steep edge they take in its tail.", "The rest of the states lies in shells that aren't named, such as most elements' outer s, or in no orbital, as between the atoms. Most metals' empty p shells aren't projected on, so their neighbours' counts and shares take in part of that weight.", "The d shells of Y and Sc are wide enough to take in part of the neighbours' states, so their weight in the filled states and at the Fermi level can be too high."], "values": {"filled_shells": {"Y 4d": {"electrons_per_atom": 2.0, "centre_eV": -2.58, "lower_mark_eV": -3.9, "upper_mark_eV": -0.7}, "Sc 3d": {"electrons_per_atom": 1.7, "centre_eV": -2.54, "lower_mark_eV": -3.8, "upper_mark_eV": -0.7}, "Rh 4d": {"electrons_per_atom": 8.4, "centre_eV": -2.56, "lower_mark_eV": -3.6, "upper_mark_eV": -1.5}}, "states_at_the_fermi_level_per_eV_per_atom": 0.38, "mean_states_per_eV_per_atom_in_ranges_from_the_fermi_level": {"−1.5 to 0 eV": 0.47, "−0.3 to 0 eV": 0.34, "0 to 0.3 eV": 0.44, "0 to 1.5 eV": 0.68}, "shares_at_the_fermi_level_percent": {"Rh 4d": 46, "Y 4d": 26, "Sc 3d": 8, "the rest": 20}, "states_at_the_fermi_level_per_eV_per_atom_of_its_element": {"Y 4d": 0.26, "Sc 3d": 0.25, "Rh 4d": 0.35}}, "structure": {"cell": {"a": 3.34, "c": 13.681}, "sites": [["Y", "1a", 0, 0, 0], ["Y", "2g", 0, 0, 0.2563], ["Sc", "1b", 0, 0, 0.5], ["Rh", "2h", 0.5, 0.5, 0.1287], ["Rh", "2h", 0.5, 0.5, 0.3875]], "relaxed_in": "r²SCAN", "starting_structure": "a calculated one from the Alexandria database"}, "ground_state": {"method": "r²SCAN", "program": "our DFT code", "energy_above_hull_meV_per_atom": 21, "magnetic_order": "none"}, "notes_on_the_results": {"notes": ["Within 1.5 eV of the Fermi level the density of states, per eV and atom and averaged over about 0.1 eV, is highest (1.06) at +1.40 eV. Within 1.5 eV of the Fermi level it is lowest (0.34) at −0.40 eV."]}, "run_times": {"this_property": ["Our DFT code, r²SCAN single point with density of states (8 atoms, 363 k-points, 2,000-point k-mesh for the density of states): 11 s on 16 vCPUs (AMD EPYC)."]}}